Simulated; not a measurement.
{"formula": "La3RuSn", "space_group": "Pm", "property": "relaxed structure and formation energy", "method": {"name": "r²SCAN", "program": "dft", "known_error": "On alloys and other crystals with few anions or none in our tests, it missed measured formation enthalpies by 0.05 eV per atom and volumes by 1.5% on average. Its competing phases and elements may have used any of our builds. Put on one zero, their energies agreed within 0.13 meV per atom in nine of ten, but about one magnetic run in fifty ended in another state."}, "notes": ["The values with spin–orbit coupling rest on a further run, with no atom moved and the spins started along c. All the others leave it out.", "The hull is built from a list of measured and predicted phases of these elements, in the same method. Most of those were relaxed by a learned potential and then loosely by DFT, which in a few left the potential's cell as it was.", "In our tests the cohesive energies of 22 transition metals missed by 0.4 eV per atom on average, and a compound carries its elements' errors in proportion.", "The states at the Fermi level are averaged over about 0.1 eV.", "A label such as La1 counts that element's sites, in the structure's order.", "The formation energy is relative to double hcp La, hcp Ru and grey Sn.", "r²SCAN puts grey tin, the reference for Sn, about 0.1 eV per atom too far below white tin, the metal (against the real difference in Mehl et al., arXiv:2010.07168). So a metal's formation energy can be about 0.1 eV too high for each Sn atom, as our fit to measured intermetallics also finds, with a wide scatter. That changes its energy above the hull only where elemental Sn is a competing phase."], "caution": "Some of these results are doubtful; see the notes after them.", "values": {"formation_energy_eV_per_atom": -0.606, "energy_above_hull_meV_per_atom": 26, "cohesive_energy_eV_per_atom": 4.88, "band_gap_eV": 0.0, "states_at_fermi_level_per_eV_per_atom": 0.66, "unenhanced_sommerfeld_coefficient_mJ_per_K2_per_mol_of_atoms": 1.55, "density_g_per_cm3": 6.9, "volume_Å3_per_atom": 30.64, "magnetic_order": "ferromagnetic", "kind_of_order_is_decided_in_this_method": false, "net_moment_μB_per_formula_unit": 0.46, "formation_energy_with_spin_orbit_eV_per_atom": -0.606, "band_gap_with_spin_orbit_eV": 0.0, "states_at_fermi_level_with_spin_orbit_per_eV_per_atom": 0.66, "dimensions_of_bonding": 3, "is_polar": true, "nearest_neighbours_Å": {"La–Ru": 2.37, "Ru–Ru": 2.58, "La–Sn": 3.22}, "neighbours": {"La1": "1 Ru at 2.37 Å, 4 Sn (2 at 3.55 and 2 at 3.58 Å) and 6 La (2 at 3.70, 2 at 3.87 and 2 at 3.94 Å) [1 more Ru at 3.83 Å]", "La2": "1 Ru at 3.05 Å, 4 Sn (2 at 3.49 and 2 at 3.54 Å) and 6 La (2 at 3.78, 2 at 3.88 and 2 at 4.01 Å)", "La3": "1 Ru at 2.95 Å, 4 Sn (2 at 3.50 and 2 at 3.53 Å) and 4 La (2 at 3.73 and 2 at 3.78 Å)", "La4": "2 Ru at 2.59 Å (135° apart), 2 Sn at 3.39 and 3.42 Å and 8 La at 3.70 to 3.91 Å", "La5": "2 Ru at 2.92 Å (110° apart), 2 Sn at 3.22 and 3.27 Å and 8 La at 3.53 to 4.01 Å [2 more Ru at 3.93 Å]", "La6": "4 Ru (2 at 3.03 and 2 at 3.69 Å), 2 Sn at 3.24 and 3.25 Å and 6 La at 3.53 to 3.94 Å", "Ru1": "1 Ru at 2.58 Å and 6 La (2 at 2.59, 2 at 2.95 to 3.05 and 2 at 3.69 Å)", "Ru2": "5 La (1 at 2.37, 2 at 2.92 and 2 at 3.03 Å) and 1 Ru at 2.58 Å", "Sn1 and Sn2": "9 La at 3.22 to 3.58 Å"}, "lowest_mixture_of_other_formulas": [{"formula": "La5RuSn2", "space_group": "Pbam", "share_of_atoms": 0.8, "formation_energy_eV_per_atom": -0.713, "structure_is_from": "Alexandria"}, {"formula": "LaRu", "space_group": "P6_3/mmc", "share_of_atoms": 0.2, "formation_energy_eV_per_atom": -0.244, "structure_is_from": "OQMD"}], "energy_above_that_mixture_meV_per_atom": 13}, "structure": {"cell": {"a": 8.479, "b": 4.77, "c": 8.607, "beta": 118.33}, "sites": [["La", "1a", 0, 0, 0], ["La", "1a", 0.1701, 0, 0.5585], ["La", "1a", 0.5582, 0, 0.1509], ["La", "1b", 0.3272, 0.5, 0.3194], ["La", "1b", 0.5923, 0.5, 0.8354], ["La", "1b", 0.8239, 0.5, 0.5861], ["Ru", "1a", 0.4466, 0, 0.4274], ["Ru", "1a", 0.7223, 0, 0.7372], ["Sn", "1b", 0.2411, 0.5, 0.8894], ["Sn", "1b", 0.8992, 0.5, 0.2505]], "relaxed_in": "r²SCAN", "before_relaxation": {"source": "a calculated one from the Open Quantum Materials Database", "space_group": "Pm", "cell": {"a": 8.372, "b": 4.79, "c": 8.598, "beta": 117.72}, "sites": [["La", "1a", 0, 0, 0], ["La", "1a", 0.1744, 0, 0.5555], ["La", "1a", 0.5573, 0, 0.1409], ["La", "1b", 0.3187, 0.5, 0.3022], ["La", "1b", 0.5914, 0.5, 0.8339], ["La", "1b", 0.8107, 0.5, 0.5794], ["Ru", "1a", 0.443, 0, 0.4127], ["Ru", "1a", 0.7038, 0, 0.7329], ["Sn", "1b", 0.2317, 0.5, 0.8788], ["Sn", "1b", 0.8985, 0.5, 0.25]]}}, "notes_on_the_results": {"notes": ["DFT reaches this structure both by itself and after a learned potential has taken the relaxation's first steps. No distortion of lower symmetry was looked for, except any that an order of spins or orbitals brings, so the crystal may be unstable against one.", "The crystal lies 26 meV per atom above another structure of this formula, one built by analogy with a form of La₃RhSn, in space group Pnma. That structure has a formation energy of −0.632 eV per atom and 30.5 Å³ per atom, and is listed with 20 atoms in its primitive cell. On its own mesh of k-points, that structure's gap is zero in r²SCAN.", "The magnetic order is undecided, since a rougher run with opposed spins, which are slight within the atomic spheres, ended near or below parallel spins and wasn't followed up. DFT often gives a metal weak moments that the real one lacks, so this one's may not be real."]}, "run_times": {"relaxation_and_ground_state": ["The learned potential PET-MAD, first guess at the structure, which DFT may not use (10 atoms): 13 s on 4 vCPUs (Intel Xeon).", "r²SCAN single point, 3 runs (10 atoms): from 22 s (120 k-points, light settings) to 43 s (32 k-points, spin-polarised) on 4 vCPUs (AMD EPYC), summing to 1.7 min.", "r²SCAN single point, 12 runs: from 18 s (10 atoms, 120 k-points, spin-polarised, light settings) to 2.3 min (20 atoms, 60 k-points, spin-polarised, light settings) on 16 vCPUs (AMD EPYC), summing to 10 min.", "r²SCAN relaxation, 3 runs (10 atoms): from 31 s (120 k-points, 7 steps) to 72 s (144 k-points, spin-polarised, 6 steps) on 16 vCPUs (AMD EPYC), summing to 2.4 min.", "r²SCAN single point with band energies (10 atoms, 288 k-points, bands at 224 k-points, spin-polarised): 1.8 min on 16 vCPUs (AMD EPYC).", "r²SCAN single point with density of states (10 atoms, 60 k-points, 480-point k-mesh for the density of states, spin-polarised): 42 s on 16 vCPUs (AMD EPYC).", "r²SCAN+SOC single point with density of states (10 atoms, 60 k-points, 480-point k-mesh for the density of states): 3.2 min on 16 vCPUs (AMD EPYC).", "Together these used 4.9 vCPU-hours."]}}